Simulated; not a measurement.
{"formula": "Ba2Cu2ThS5", "space_group": "C2/m", "property": "Seebeck coefficient against doping and temperature", "of": {"carriers": "electrons"}, "method": {"name": "Boltzmann equation at a constant relaxation time, on HSE06's bands with spin–orbit coupling, as our own script fitted them to its levels and r²SCAN's", "program": "The DFT code and BoltzTraP2 26.3.1", "known_error": "In our only tests with gaps over 1 eV in r²SCAN, on three oxides and TiCoSb, whose gaps reach 2.2 eV, it fell short of all 14 measured coefficients, typically by a third."}, "notes": ["BoltzTraP2 interpolated the bands from 173 k-points that symmetry leaves distinct, and misses further points near the edges by about 1 meV.", "Each mass is that of one parabolic band with as many electrons and the same conductivity or Seebeck coefficient.", "The values without an axis are for grains of all orientations side by side. In so low a symmetry the axes are the conductivity's principal ones, which are found anew at each doping and temperature.", "While one sign of carrier conducts, the coefficient depends on how the relaxation time changes with energy, and not on its length. The second set of values has scattering in proportion to the density of states, which in doped crystals missed measurements by more, nearly always falling short, and sometimes had the wrong sign.", "The highest power factor is sought among the dopings of 10¹⁷ to 10²¹ per cm³ that give the coefficient the carriers' own sign, and leave the Fermi level within 0.5 eV of the gap.", "Doping only moves the Fermi level in the static crystal's bands, which is crude at 10²¹ per cm³. Phonon drag and polarons are left out, and whether the crystal can be so doped or so heated isn't calculated.", "The remaining notes are on the crystal's structure and ground state.", "r²SCAN puts Cu's and Ag's filled d levels too high, so such a compound's gap is typically 0.6 to 1.1 eV too narrow, and can close."], "caution": "Some of these results are doubtful; see the notes after them.", "structure": {"cell": {"a": 13.657, "b": 4.128, "c": 9.44, "beta": 115.47}, "sites": [["Ba", "4i", 0.1759, 0, 0.6901], ["Cu", "4i", 0.4471, 0, 0.7014], ["Th", "2a", 0, 0, 0], ["S", "2d", 0, 0.5, 0.5], ["S", "4i", 0.1453, 0, 0.3127], ["S", "4i", 0.3867, 0, 0.0694]], "relaxed_in": "r²SCAN", "starting_structure": "a measured one from the Crystallography Open Database"}, "values": {"net_doping_per_cm3": [1e+18, 1e+19, 1e+20, 1e+21], "seebeck_coefficient_microvolt_per_K": {"300 K": [-432, -239, -85, -17], "600 K": [-525, -329, -150, -34], "900 K": [-579, -382, -194, -49]}, "seebeck_coefficient_with_scattering_by_density_of_states_microvolt_per_K": {"300 K": [-377, -190, -51, -9], "600 K": [-468, -273, -99, -17], "900 K": [-521, -324, -140, -25]}, "seebeck_coefficient_by_axis_microvolt_per_K": {"best conducting": {"300 K": [-435, -243, -89, -19], "600 K": [-532, -336, -158, -39], "900 K": [-590, -392, -205, -58]}, "second": {"300 K": [-428, -236, -82, -17], "600 K": [-521, -325, -146, -32], "900 K": [-575, -378, -191, -42]}, "third": {"300 K": [-429, -237, -79, 10], "600 K": [-512, -315, -129, 17], "900 K": [-552, -354, -159, 15]}}, "conductivity_over_relaxation_time_1e18_per_ohm_m_s": {"300 K": [0.048, 0.47, 4.4, 29], "600 K": [0.045, 0.44, 4.2, 28], "900 K": [0.041, 0.41, 3.9, 27]}, "conductivity_over_relaxation_time_by_axis_1e18_per_ohm_m_s": {"best conducting": {"300 K": [0.068, 0.68, 6.5, 52], "600 K": [0.066, 0.65, 6.4, 51], "900 K": [0.063, 0.63, 6.1, 50]}, "second": {"300 K": [0.052, 0.52, 4.7, 29], "600 K": [0.047, 0.47, 4.3, 29], "900 K": [0.043, 0.42, 4.0, 27]}, "third": {"300 K": [0.024, 0.23, 2.1, 4.4], "600 K": [0.021, 0.21, 1.8, 4.4], "900 K": [0.018, 0.17, 1.5, 4.3]}}, "undoped_seebeck_coefficient_microvolt_per_K": {"900 K": -488}, "undoped_seebeck_coefficient_with_scattering_by_density_of_states_microvolt_per_K": {"900 K": -928}, "undoped_seebeck_coefficient_by_axis_microvolt_per_K": {"best conducting": {"900 K": -401}, "second": {"900 K": -578}, "third": {"900 K": -620}}, "undoped_conductivity_over_relaxation_time_1e18_per_ohm_m_s": {"900 K": 0.00016}, "undoped_conductivity_over_relaxation_time_by_axis_1e18_per_ohm_m_s": {"best conducting": {"900 K": 0.00025}, "second": {"900 K": 0.00016}, "third": {"900 K": 6.2e-05}}, "undoped_carriers_of_each_sign_per_cm3": {"900 K": 2900000000000000.0}, "fermi_level_above_the_conduction_band_bottom_eV": {"300 K": [-0.06, 0.0, 0.12, 0.46], "600 K": [-0.19, -0.06, 0.09, 0.46], "900 K": [-0.33, -0.15, 0.06, 0.45]}, "conductivity_mass_in_electron_masses": {"300 K": [0.59, 0.59, 0.64, 0.98], "600 K": [0.63, 0.64, 0.67, 1.0], "900 K": [0.69, 0.69, 0.72, 1.0]}, "seebeck_mass_in_electron_masses": {"300 K": [0.62, 0.62, 0.64, 0.56], "600 K": [0.64, 0.64, 0.65, 0.56], "900 K": [0.65, 0.65, 0.66, 0.55]}, "highest_power_factor_over_relaxation_time_1e10_W_per_m_K2_s": {"300 K": 3.5, "600 K": 9.4, "900 K": 15}, "doping_at_that_power_factor_per_cm3": {"300 K": 4e+19, "600 K": 1e+20, "900 K": 2e+20}, "seebeck_coefficient_at_that_power_factor_microvolt_per_K": {"300 K": -133, "600 K": -139, "900 K": -152}, "gap_of_these_bands_eV": 1.72}, "ground_state": {"method": "r²SCAN", "program": "dft", "energy_above_hull_meV_per_atom": 0, "magnetic_order": "none"}, "notes_on_the_results": {"notes": ["The bands are r²SCAN's, corrected by a fit to HSE06's own levels at 53 k-points. Near the edges the fit misses a point that is left out of it by about 6 meV, on average.", "The bands have a gap of 1.72 eV, against a gap of 1.09 eV in r²SCAN with spin–orbit coupling. HSE06 places f bands only roughly, so these results would be unreliable if the narrow f bands of Th lay near a band edge, which this calculation doesn't tell.", "Within 0.3 eV of their bottom, the conduction bands have minima at the zone-boundary point k = (1, 0, 0) (one valley). Here k is in the reciprocal axes of the conventional cell. Valleys with a barrier of under 15 meV between them count as one.", "The undoped values hang on the gap, and the coefficient above all on the assumption that electrons and holes have the same relaxation time. At 900 K they hold only for a perfect crystal, since a real one's defects can outnumber so few carriers. At 900 K the coefficient can be tens of μV/K off, since the sums count no state over 18 kT from the Fermi level. At 300 and 600 K the gap is too wide for the sums to give them."]}, "run_times": {"this_property": ["r²SCAN+SOC single point with band energies, 6 runs (10 atoms, 48 k-points): from 13 s (bands at 11 k-points) to 49 s (bands at 124 k-points) on 16 vCPUs (Intel Xeon), summing to 2.3 min.", "Gaussian-process model of a hybrid's correction to the bands, 4 runs: 1 s each on 4 vCPUs, summing to 4 s.", "HSE06+SOC single point with band energies, 3 runs (10 atoms, 24 k-points, light settings): from 73 s (bands at 18 k-points) to 2.8 min (bands at 12 k-points) on 16 vCPUs, summing to 5.4 min.", "BoltzTraP2, band interpolation and Boltzmann transport (10 atoms, 7 bands, 173 irreducible k-points): 4 s on 4 vCPUs (AMD EPYC).", "BoltzTraP2, band interpolation and search for valleys (10 atoms, 7 bands, 173 irreducible k-points): 2 s on 4 vCPUs (AMD EPYC).", "Together these used 2.1 vCPU-hours."]}}